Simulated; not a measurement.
{"formula": "Ba3Gd4O9", "space_group": "R3", "property": "Raman spectrum", "method": {"name": "harmonic modes at Γ, from force constants by displacements in r²SCAN, and Born charges and Raman tensors by perturbation theory in PBEsol, with Placzek's formula for a powder's areas at 532 nm and 300 K, off resonance", "program": "The DFT code, with our own scripts for the modes, their symmetries and their areas", "known_error": "In our tests on 11 magnets with a gap, ten of them with a U, half of 62 measured Raman lines were met within 1.2%, and nine in ten within 3.8%."}, "notes": ["Strongest means of largest area. Widths aren't calculated, and a narrow line may stand taller.", "At third order the DFT code takes a magnet only in a GGA without a U, whose gap is usually far too narrow, and the response may then be several times too large. So the lines' areas, the permittivity and any longitudinal frequency are unsettled, and nothing that rests on them counts as a value.", "Only a few kinds of bond are examined in naming a mode's motion, so it may also stretch others.", "Polar modes are given at their transverse frequencies, with only the Raman area that is scattered within about 15 cm⁻¹ of those. Their longitudinal and oblique waves scatter at other frequencies, and are left out of the lines, the total and the shares.", "Scattering by magnons is left out.", "Wavevectors q are in the reciprocal axes of the conventional cell.", "The remaining notes are on the crystal's structure and ground state.", "The gap in r²SCAN is typically 20 to 30% too narrow, by our tests.", "r²SCAN can choose the wrong magnetic order, or give one to a crystal that really has none."], "caution": "Some of these results are doubtful; see the notes after them.", "values": {"lines_allowed_by_symmetry": 30, "strongest_line_cm-1": null, "strongest_line_percent_of_area": null, "strongest_line_efficiency_1e-9_per_cm_per_sr": null, "total_efficiency_1e-9_per_cm_per_sr": null, "lines": [{"frequency_cm-1": 21, "symmetry": "A", "area_percent_of_strongest": null, "kinetic_energy_and_motion": "Ba 84%"}, {"frequency_cm-1": 73, "symmetry": "E", "area_percent_of_strongest": null, "kinetic_energy_and_motion": "Ba 44%, Gd 31%, O 25%"}, {"frequency_cm-1": 77, "symmetry": "E", "area_percent_of_strongest": null, "kinetic_energy_and_motion": "Ba 69%, Gd 26%"}, {"frequency_cm-1": 96, "symmetry": "A", "area_percent_of_strongest": null, "kinetic_energy_and_motion": "Ba 74%, Gd 25%"}, {"frequency_cm-1": 106, "symmetry": "E", "area_percent_of_strongest": null, "kinetic_energy_and_motion": "Ba 75%, Gd 16%"}, {"frequency_cm-1": 109, "symmetry": "A", "area_percent_of_strongest": null, "kinetic_energy_and_motion": "Ba 74%, Gd 19%"}, {"frequency_cm-1": 125, "symmetry": "A", "area_percent_of_strongest": null, "kinetic_energy_and_motion": "Gd 86%"}, {"frequency_cm-1": 130, "symmetry": "E", "area_percent_of_strongest": null, "kinetic_energy_and_motion": "Gd 66%, Ba 20%"}, {"frequency_cm-1": 137, "symmetry": "E", "area_percent_of_strongest": null, "kinetic_energy_and_motion": "Gd 43%, Ba 34%, O 23%"}, {"frequency_cm-1": 154, "symmetry": "E", "area_percent_of_strongest": null, "kinetic_energy_and_motion": "O 68%, Ba 16%, Gd 16%"}, {"frequency_cm-1": 155, "symmetry": "A", "area_percent_of_strongest": null, "kinetic_energy_and_motion": "O 89%"}, {"frequency_cm-1": 180, "symmetry": "E", "area_percent_of_strongest": null, "kinetic_energy_and_motion": "Gd 65%, O 34%"}, {"frequency_cm-1": 184, "symmetry": "A", "area_percent_of_strongest": null, "kinetic_energy_and_motion": "Gd 85%"}, {"frequency_cm-1": 186, "symmetry": "A", "area_percent_of_strongest": null, "kinetic_energy_and_motion": "Gd 80%"}, {"frequency_cm-1": 190, "symmetry": "E", "area_percent_of_strongest": null, "kinetic_energy_and_motion": "O 51%, Gd 45%"}, {"frequency_cm-1": 208, "symmetry": "E", "area_percent_of_strongest": null, "kinetic_energy_and_motion": "O 79%, Gd 20%"}, {"frequency_cm-1": 215, "symmetry": "A", "area_percent_of_strongest": null, "kinetic_energy_and_motion": "O 98%"}, {"frequency_cm-1": 221, "symmetry": "A", "area_percent_of_strongest": null, "kinetic_energy_and_motion": "O 78%, Gd 20%; stretches Gd–O"}, {"frequency_cm-1": 253, "symmetry": "A", "area_percent_of_strongest": null, "kinetic_energy_and_motion": "O 95%"}, {"frequency_cm-1": 267, "symmetry": "E", "area_percent_of_strongest": null, "kinetic_energy_and_motion": "O 89%"}, {"frequency_cm-1": 304, "symmetry": "E", "area_percent_of_strongest": null, "kinetic_energy_and_motion": "O 98%"}, {"frequency_cm-1": 313, "symmetry": "E", "area_percent_of_strongest": null, "kinetic_energy_and_motion": "O 98%"}, {"frequency_cm-1": 354, "symmetry": "A", "area_percent_of_strongest": null, "kinetic_energy_and_motion": "O 98%; stretches Gd–O"}, {"frequency_cm-1": 373, "symmetry": "A", "area_percent_of_strongest": null, "kinetic_energy_and_motion": "O 93%"}, {"frequency_cm-1": 401, "symmetry": "E", "area_percent_of_strongest": null, "kinetic_energy_and_motion": "O 97%; stretches Gd–O"}, {"frequency_cm-1": 447, "symmetry": "E", "area_percent_of_strongest": null, "kinetic_energy_and_motion": "O 98%; stretches Gd–O"}, {"frequency_cm-1": 459, "symmetry": "E", "area_percent_of_strongest": null, "kinetic_energy_and_motion": "O 99%; stretches Gd–O"}, {"frequency_cm-1": 513, "symmetry": "A", "area_percent_of_strongest": null, "kinetic_energy_and_motion": "O 99%; stretches Gd–O"}, {"frequency_cm-1": 586, "symmetry": "A", "area_percent_of_strongest": null, "kinetic_energy_and_motion": "O 98%; stretches Gd–O"}, {"frequency_cm-1": 644, "symmetry": "A", "area_percent_of_strongest": null, "kinetic_energy_and_motion": "O 99%; stretches Gd–O"}], "optical_modes_by_where_symmetry_allows_them": {"Raman and infrared": "15A + 15E"}, "mean_electronic_permittivity_in_PBEsol": null}, "structure": {"cell": {"a": 6.165, "c": 25.827}, "sites": [["Ba", "3a", 0, 0, 0], ["Ba", "3a", 0, 0, 0.1676], ["Ba", "3a", 0, 0, 0.5784], ["Gd", "3a", 0, 0, 0.3024], ["Gd", "3a", 0, 0, 0.4282], ["Gd", "3a", 0, 0, 0.7397], ["Gd", "3a", 0, 0, 0.8661], ["O", "9b", 0.0151, 0.4304, 0.0289], ["O", "9b", 0.0939, 0.759, 0.9174], ["O", "9b", 0.1023, 0.3449, 0.4747]], "relaxed_in": "r²SCAN", "starting_structure": "a calculated one from the Open Quantum Materials Database"}, "ground_state": {"method": "r²SCAN", "program": "dft", "energy_above_hull_meV_per_atom": 33, "magnetic_order": "ferrimagnetic", "kind_of_order_is_decided_in_this_method": false}, "notes_on_the_results": {"notes": ["Its lines under 50 cm⁻¹ aren't counted among the strongest, in the shares or in the efficiencies. They lie close to the laser's own line, and their areas go nearly as the inverse square of an unsure frequency. As calculated, and in percent of the strongest line above 50 cm⁻¹, the area is 9 at 21 cm⁻¹.", "By the unsettled areas, the line of largest area above 50 cm⁻¹, at 304 cm⁻¹ and of symmetry E, has an efficiency of 110 × 10⁻⁹ per cm and steradian, and 20% of the area of all the transverse lines above 50 cm⁻¹. Together, they have 547 × 10⁻⁹ per cm and steradian.", "The line at 154 cm⁻¹ is 66% as strong as the strongest, so the calculation's error could make them change places.", "For the three strongest lines above 50 cm⁻¹ by the unsettled areas, the sites with at least 15% of the kinetic energy are: O3 (42%), O2 (32%) and O1 (25%) in the E line at 304 cm⁻¹; O2 (30%), O3 (20%) and O1 (18%) in the E line at 154 cm⁻¹; O1 (54%), O3 (28%) and O2 (16%) in the E line at 313 cm⁻¹. An element's sites are numbered in the structure's order.", "With a least direct gap of only 2.81 eV in PBEsol, the Raman strengths are rough, and in our test a gap of 1.2 eV gave ZnO the wrong strongest line. They grow fast as a gap narrows, so any error in the gap shows in them, and a laser of 2.33 eV that is near the real gap, or above it, gives other strengths, by resonance.", "Its harmonic spectrum, by frozen waves, has a mode of 12i cm⁻¹ at q = (0, 1/2, 1), so the crystal may distort at 0 K, and all of this is for the undistorted structure.", "The remaining notes are on the crystal's structure and ground state.", "The magnetic order is undecided, since the lowest states are too close to rank with confidence. Its opposed Gd moments are equal, as in an antiferromagnet, and it counts as ferrimagnetic only because no symmetry relates their sites."]}, "run_times": {"this_property": ["r²SCAN finite-difference Γ-point phonons with their ground state (16 atoms, 32 k-points, spin-polarised): 19 min on 16 vCPUs (AMD EPYC).", "PBEsol single point, 3 runs (16 atoms, 32 k-points, spin-polarised): 19 to 23 s each on 4 vCPUs (Intel Xeon), summing to 64 s.", "PBEsol single point (16 atoms, 196 k-points, spin-polarised): 21 s on 16 vCPUs (Intel Xeon).", "PBEsol DFPT Raman tensors and χ⁽²⁾ with their ground state (16 atoms, 4×4×4 k-mesh, 6×6×6 k-mesh for the field's response in a reduced basis, spin-polarised): 44 min on 16 vCPUs (Intel Xeon).", "PBEsol DFPT permittivity and Born charges with their ground state (16 atoms, 32 k-points, further k-points of its own for the field's response, spin-polarised): 41 s on 16 vCPUs (Intel Xeon).", "PBEsol single point with band energies, 2 runs (16 atoms, 196 k-points, spin-polarised): 14 s (bands at 25 k-points) and 42 s (bands at 51 k-points) on 16 vCPUs.", "Together these used 18 vCPU-hours."]}}